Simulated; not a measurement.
{"formula": "CaF2", "space_group": "Fm-3m", "property": "point defect", "of": {"defect": "Y on Ca's site"}, "method": {"name": "HSE06 supercell at one k-point, with the atoms relaxed from where r²SCAN left them after a search in PBEsol, and corrected for its size, with r²SCAN's changes of energy in a larger supercell of 117 atoms", "program": "VASP 6.6.1, with our DFT code for the band gap and the permittivities, and pydefect 0.10.1 for the correction", "known_error": "Twenty donors' levels were 0.13 eV from measured ones on average, but the eight deeper than 0.1 eV were 0.3 off and the worst 1.2; those tests had no larger supercell and no relaxation in the hybrid."}, "notes": ["Charges from +1 to −1 were calculated, in a supercell of 60 atoms whose images lie 10.2 Å apart. There, at one mean-value k-point, away from Γ, VASP relaxed eight defect structures with PBEsol, and then, with r²SCAN, the best at each charge that the defect held. A relaxation stops, often at its first step in the second functional, once it is predicted to gain under 4 meV more in the first or 8 meV in the second, and that gain is counted. One that runs out of steps may have up to 50 meV left. The size correction (after Kumagai and Oba) uses a static permittivity of 7.2.", "Only the nearest neighbours are listed, so longer bonds may be left out.", "The remaining notes are on the crystal's structure and ground state.", "The gap of a halide in r²SCAN is typically 25 to 35% too narrow, by our tests."], "caution": "Some of these results are doubtful; see the notes after them.", "structure": {"cell": {"a": 5.44}, "sites": [["Ca", "4a", 0, 0, 0], ["F", "8c", 0.25, 0.25, 0.25]], "relaxed_in": "r²SCAN", "starting_structure": "a measured one from the Crystallography Open Database"}, "values": {"host_band_gap_eV": 9.45, "stable_charges": null, "transition_levels": [{"charges": "+1/0", "above_valence_band_eV": null, "below_conduction_band_eV": null}, {"charges": "0/-1", "above_valence_band_eV": null, "below_conduction_band_eV": null}]}, "ground_state": {"method": "r²SCAN", "program": "our DFT code", "energy_above_hull_meV_per_atom": 0, "magnetic_order": "none"}, "notes_on_the_results": {"notes": ["VASP then relaxed the perfect cell and four of the defect's structures in HSE06, on the same lattice. The perfect cell's atoms hardly moved. The valence-band top is the perfect cell's highest level, moved by r²SCAN's step from its k-point to the true top, and the gap of 9.4 eV is HSE06's by our DFT code.", "With r²SCAN, VASP also relaxed the states that are stable or nearly so in a larger supercell, of 117 atoms whose images lie 12.8 Å apart, and corrected them likewise. That changed their energies by +0.05 eV at +1 and −0.01 eV at 0. HSE06 wasn't run in that cell, and its energies at those charges are given the same changes.", "As the Fermi level rises through the gap, the defect's charge seems to go from +1 to 0, then −1. (+1/0) isn't settled: at a charge of 0, the study in r²SCAN, with self-interaction taken out, traps its electron, and the hybrid binds it less than that study does, and by under 0.6 eV if at all, starting from a structure from that study. Whatever that state's energy, the charges +1 and −1 cross 9.15 eV above the valence-band top and 0.30 eV below the conduction-band bottom, so the donor level is at least that deep. (0/−1) isn't settled: at a charge of 0, the study in r²SCAN, with self-interaction taken out, traps its electron, and the hybrid binds it less than that study does, and by under 0.6 eV if at all, starting from a structure from that study. The charge of −1 may not be stable at all, since the state at a charge of 0 may lie lower.", "Counting from the valence-band top, the study from r²SCAN's energies, in the same gap, has (+1/0) at 7.65 eV. That study's energy at a charge of 0 isn't plain r²SCAN's, whose self-interaction tends to spread a carrier. The trapped electron's energy is taken from its orbital, as calculated in the same structure without that carrier. Not all of that study's levels are settled.", "At a charge of +1, it has 8 F at 2.27 Å, where Ca had 8 F at 2.36 Å. At a charge of −1, it has 8 F at 2.28 to 2.48 Å, where Ca had 8 F at 2.36 Å, and lies 0.3 Å off the site.", "The defect's own relaxation in HSE06 gained 0.00 eV at +1 and 0.01 eV at −1. With self-interaction taken out, the study in r²SCAN traps an electron 1.79 eV from the conduction-band bottom, at a charge of 0. Methods can differ by half an eV or more on such a carrier, even on one structure.", "These further numbers aren't settled. A state at a charge of 0 isn't counted, since a carrier is bound less than in r²SCAN with its self-interaction taken out. If it is counted, then by HSE06's own states, at +1, 0 and −1, (+1/0) lies 0.59 eV below the conduction-band bottom, and (0/−1) lies 0.01 eV below the conduction-band bottom.", "No starting structure put a second electron into the first one's distortion, so a state with two may lie lower than any here, which would deepen its level or add one.", "HSE06 often makes so wide a gap too narrow, by a few tenths of an eV or, in the widest, by over 2 eV, so levels may lie further from one edge or both than is given, and one just inside the true gap may be missed.", "The remaining notes are on the crystal's structure and ground state.", "Only estimates put some other structures of this formula higher, so one may still be lower. They rest partly on a stored DFT result in our DFT code's r²SCAN+rVV10, shifted by a fit to the scale of our DFT code's r²SCAN, and partly on a structure that a learned potential relaxed, and DFT didn't."]}, "run_times": {"this_property": ["Our DFT code, r²SCAN single point (3 atoms, 6×6×6 k-mesh): 3 s on 4 vCPUs (AMD EPYC).", "Our DFT code, HSE06 single point with band energies (3 atoms, 5×5×5 k-mesh, bands at 3 k-points): 5 s on 16 vCPUs (AMD EPYC).", "Our DFT code, r²SCAN single point with band energies (3 atoms, 432 k-points, bands at 4 k-points): 3 s on 4 vCPUs (AMD EPYC).", "Our DFT code, r²SCAN DFPT Γ-point phonons, permittivity and Born charges with their ground state (3 atoms, 6×6×6 k-mesh, 6×6×6 k-mesh for the density and further k-points of its own for the field's response): 6 s on 4 vCPUs (AMD EPYC).", "pydefect, finite-size charge corrections, 16 runs: 2 to 3 s each on 4 vCPUs, summing to 34 s.", "Its runs, timed or not, include those on the perfect crystal, and the semilocal search for the defect's structures."]}}